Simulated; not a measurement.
{"formula": "Ba3Si2As4", "space_group": "C2/c", "property": "electric field gradients and quadrupole couplings", "method": {"name": "r²SCAN+rVV10", "program": "dft", "known_error": "In our tests on 74 crystals, 83 quadrupole couplings of various elements lay typically 10% from the measured ones, and within 25% four times in five, though small ones can be far off."}, "notes": ["The gradients are for atoms at rest. Vzz is the tensor's principal value of largest size. A coupling is the size of eQVzz/h, for the isotope's tabulated quadrupole moment Q (Stone, IAEA, INDC(NDS)-0833, 2021). A site's number counts its element's sites in the structure's order.", "The remaining notes are on the crystal's structure and ground state.", "A crystal with this formula and space group has been made, but this one began from another, predicted structure, and needn't have the same arrangement of atoms."], "caution": "The crystal's structure or ground state is in some doubt; see the notes after the results.", "structure": {"cell": {"a": 15.982, "b": 9.33, "c": 6.929, "beta": 97.39}, "sites": [["Ba", "4e", 0, 0.0091, 0.25], ["Ba", "8f", 0.1257, 0.3757, 0.5482], ["Si", "8f", 0.1924, 0.161, 0.994], ["As", "8f", 0.0698, 0.2835, 1.019], ["As", "8f", 0.2054, 0.0647, 0.666]], "relaxed_in": "r²SCAN+rVV10", "starting_structure": "a calculated one from the Alexandria database"}, "values": {"sites": {"Ba1": {"Vzz_1e21_V_per_m2": 18.2, "asymmetry": 0.71, "isotope": "137Ba", "quadrupole_coupling_size_MHz": 104, "highest_NQR_line_MHz": 56.0}, "Ba2": {"Vzz_1e21_V_per_m2": 7.73, "asymmetry": 0.18, "isotope": "137Ba", "quadrupole_coupling_size_MHz": 44.1, "highest_NQR_line_MHz": 22.2}, "Si": {"Vzz_1e21_V_per_m2": 2.81, "asymmetry": 0.74}, "As1": {"Vzz_1e21_V_per_m2": 12.2, "asymmetry": 0.46, "Vzz_axis": "towards a neighbouring Si", "isotope": "75As", "quadrupole_coupling_size_MHz": 92.1, "highest_NQR_line_MHz": 47.6}, "As2": {"Vzz_1e21_V_per_m2": 17.7, "asymmetry": 0.72, "Vzz_axis": "at 19° to its shortest bond (to Si)", "isotope": "75As", "quadrupole_coupling_size_MHz": 133, "highest_NQR_line_MHz": 72.0}}}, "ground_state": {"method": "r²SCAN+rVV10", "program": "dft", "energy_above_hull_meV_per_atom": 89, "magnetic_order": "none"}, "notes_on_the_results": {"notes": ["By Löwdin's projections, As1's p orbital along the axis of Vzz holds 1.12 electrons, and the two across it 1.40 each on average; As2's p orbital along the axis of Vzz holds 1.03 electrons, and the two across it 1.37 each on average. These counts move charge from anions to cations, so they compare only between sites with like neighbours, and to about 0.03 electron. In our tests such counts followed large changes of a gradient, but not always those of about 10%.", "The remaining notes are on the crystal's structure and ground state.", "The crystal lies 89 meV per atom above another structure of this formula, a measured one (COD 7222712) in space group C2/c too but with its atoms arranged differently.", "In r²SCAN+rVV10, a gap as narrow as this crystal's is often half the real one, or less."]}, "run_times": {"this_property": ["r²SCAN+rVV10 single point with electric field gradients (18 atoms, 80 k-points): 18 s on 16 vCPUs (AMD EPYC).", "r²SCAN+rVV10 single point (18 atoms, 80 k-points): 15 s on 16 vCPUs (AMD EPYC).", "Together these used 8.8 vCPU-minutes."]}}